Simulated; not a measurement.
{"formula": "Mg3ZnO4", "space_group": "P4/mmm", "property": "point defect", "of": {"defect": "Cl on O's site", "site": ["O", "1d", 0.5, 0.5, 0.5]}, "method": {"name": "HSE06 supercell at one k-point, with the atoms held where r²SCAN left them after a search in PBEsol, and corrected for its size", "program": "VASP 6.6.1, with our DFT code for the band gap and the permittivities, and pydefect 0.10.1 for the correction", "known_error": "Twenty donors' levels were 0.13 eV from measured ones on average, but the eight deeper than 0.1 eV were 0.3 off and the worst 1.2."}, "notes": ["Charges from +1 to −1 were calculated, in a supercell of 96 atoms whose images lie 10.3 Å apart. There, at one mean-value k-point, away from Γ, VASP relaxed twelve defect structures with PBEsol, and then, with r²SCAN, the best at each charge that the defect held. A relaxation stops, often at its first step in the second functional, once it is predicted to gain under 4 meV more in the first or 8 meV in the second, and that gain is counted. One that runs out of steps may have up to 50 meV left. The size correction (after Kumagai and Oba) uses a static permittivity of 11.9 to 12.4 by axis. Of three sites it is on the one that is lowest at a charge of +1, by 0.35 and 0.38 eV in PBEsol. Its other charges were started only there, and on another site its levels may differ.", "Only the nearest neighbours are listed, so longer bonds may be left out.", "The remaining notes are on the crystal's structure and ground state.", "The gap in r²SCAN is typically 20 to 30% too narrow, by our tests."], "caution": "Some of these results are doubtful; see the notes after them.", "structure": {"cell": {"a": 2.987, "c": 8.439}, "sites": [["Mg", "1a", 0, 0, 0], ["Mg", "2h", 0.5, 0.5, 0.2505], ["Zn", "1b", 0, 0, 0.5], ["O", "1c", 0.5, 0.5, 0], ["O", "1d", 0.5, 0.5, 0.5], ["O", "2g", 0, 0, 0.2476]], "relaxed_in": "r²SCAN", "starting_structure": "a calculated one from the Alexandria database"}, "values": {"host_band_gap_eV": 4.52, "stable_charges": [1, 0], "transition_levels": [{"charges": "+1/0", "above_valence_band_eV": 4.49, "below_conduction_band_eV": 0.03, "kind": "shallow donor"}]}, "ground_state": {"method": "r²SCAN", "program": "our DFT code", "energy_above_hull_meV_per_atom": 24, "magnetic_order": "none"}, "notes_on_the_results": {"notes": ["VASP then ran HSE06 on two of the defect's structures and on the perfect cell, with the atoms held. Those are the states that were stable in r²SCAN or might become so, and the hybrid hasn't tested any other charge. The valence-band top is the perfect cell's highest level, moved by r²SCAN's step from its k-point to the true top, and the gap of 4.5 eV is HSE06's by our DFT code.", "As the Fermi level rises through the gap, the defect's charge goes from +1 to 0. (+1/0) is shallow: no deeper state of its electron was found, and a hydrogen-like model with a calculated band mass of 0.35 free-electron masses binds it by roughly 0.032 eV. No negative state was found to be stable in the gap.", "Counting from the valence-band top, the study from r²SCAN's energies, in the same gap, has (+1/0) shallow, about 0.032 eV from the conduction-band bottom by a hydrogen-like model.", "At a charge of +1, it has 4 Zn at 2.32 Å and 2 Mg at 2.33 Å, where O had 2 Mg at 2.11 Å and 4 Zn at 2.11 Å.", "In HSE06 some of the charge is in a band at a charge of 0, so that state is left out.", "At a charge of −1 the extra electrons spread widely from each of the search's usual starting structures that settled in PBEsol, whose conduction band lies too low. So four distorted starting structures were relaxed again at a k-point where that band lies 0.56 eV higher. None gave a settled structure with those electrons localised in the gap. A DX centre isn't ruled out.", "These further numbers aren't settled. A state at a charge of 0 isn't counted, since some of the charge is in a band. If it is counted, then by HSE06's own states, at +1 and 0, (+1/0) lies 0.40 eV inside the conduction band. The energy of so spread an electron depends on the cell. At its one k-point, the perfect crystal's lowest empty level lies 0.71 eV above the conduction-band bottom, and the electron gains up to 0.14 eV by exchange with itself.", "A shallow level's depth isn't the hybrid's own, since the model takes its mass and permittivity from the study in r²SCAN. HSE06 often makes so wide a gap too narrow, by a few tenths of an eV or, in the widest, by over 2 eV, so levels may lie further from one edge or both than is given, and one just inside the true gap may be missed.", "Another form of this crystal is 2 meV per atom lower, so this one may be unstable to a distortion that this supercell can't hold."]}, "run_times": {"this_property": ["Our DFT code, r²SCAN single point (8 atoms, 128 k-points): 5 s on 4 vCPUs (AMD EPYC).", "Our DFT code, HSE06 single point with band energies (8 atoms, 147 k-points, bands at 3 k-points): 23 s on 16 vCPUs (AMD EPYC).", "Our DFT code, r²SCAN single point with band energies (8 atoms, 288 k-points, bands at 4 k-points): 7 s on 4 vCPUs (AMD EPYC).", "Our DFT code, r²SCAN DFPT Γ-point phonons, permittivity and Born charges with their ground state (8 atoms, 128 k-points, further k-points of its own for the field's response): 21 s on 4 vCPUs (AMD EPYC).", "pydefect, finite-size charge corrections, 12 runs: 2 to 3 s each on 4 vCPUs (AMD EPYC), summing to 27 s.", "Its runs, timed or not, include those on the perfect crystal, and the semilocal search for the defect's structures."]}}